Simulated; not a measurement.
{"property": "binding of a point defect to a dislocation", "host": "Si", "host_structure": "diamond-cubic", "dislocation": "90° Shockley partial", "burgers_vector": "1/6⟨112⟩, 2.22 Å long", "line": "⟨110⟩", "glide_plane": "{111}", "form": "glide set, with the double-period reconstruction", "defect": "interstitial Cu", "series": ["Interstitials at the 90° Shockley partial (double period) in Si, by defect", "Interstitial Cu at the dislocations of Si, by dislocation", "Interstitial Cu at the 90° Shockley partial (double period) in diamond-cubic elements, by host"], "definition": "The defect's energy in the perfect crystal less that at its best place found at the core, each over the same cell without it, so that a positive value means attraction. The defect is defined by the atoms added and removed, and may take any shape. The main value has the Fermi level at the middle of each method's own gap, and on each side the charge that HSE06 makes stable there, among those found. The cores' own bands keep their filling.", "cell": "A periodic cell of 576 atoms, 15.4 Å long along the line, has two straight dislocations of opposite sign, joined by a ribbon of intrinsic stacking fault. Each lies 19 Å from the nearest other, and the cell was strained to cancel its mean stress, except along the line. One dislocation takes the defect.", "method": "Plane-wave PAW DFT in our DFT code, at 0 K, with no vibrations or spin–orbit coupling. Every run has a cutoff of 330 eV (the middle of its fade, and below the program's default for many elements) and Gaussian smearing of 0.01 eV. r²SCAN relaxed the structures, at its own lattice. The values in HSE06 and a dielectric-dependent r²SCAN hybrid (8.5% exact exchange, which is 1/ε∞ in r²SCAN) are single points on those. Each supercell's energy follows our DFT code's search for lower electronic states, magnetic ones included. The reference is a perfect supercell of 576 atoms with the same length along the line. Forces are under 0.02 eV/Å, at the k-point (¼, ¼, ¼). Charged cells have Kumagai and Oba's correction, with r²SCAN's static permittivity (a mean of 11.7), and the two cells are aligned by the potential at the atoms farthest from the cores. A charge counts only where our own test finds its carriers bound to the defect, and not spread through the cell or along a core. A carrier that only a hybrid's own relaxation would trap is missed.", "search": "At the core the learned potential PET-MAD made 96 relaxations, from unlike hollows and other places and from random leaps. At each charge of the main search another learned potential relaxed 76 starts. In 160 more in all, the interstitial had changed places with a near atom. DFT relaxed 22 structures: the lowest of those, and at other charges its own lowest. The perfect crystal was searched likewise, with 8 in DFT.", "known_errors": "This kind of calculation missed its small check against measurements. In Si, r²SCAN binds neutral O 44% and neutral B 90% more strongly than measured, and neutral Au 53% more weakly, though measurements average over sites. A weaker check of sites, mostly against images of nitride alloys, passed with 9 of 10: in eight cases in GaN, AlN and diamond (four from one experiment) r²SCAN puts the solute on the observed side of the core, as its size alone would, and in GaN it picks the dislocation that gathers more Al, but not the one that gathers more Mg. Binding energies in other hosts, and the charge levels, are unchecked. In 15 repeats, a cell with 1.8 times the atoms changed r²SCAN's binding by 0.025 eV (3%) on average, and by up to 0.08 eV (20%) for a charged dopant in GaAs. In 5, a longer line changed it by 0.016 eV (1%) on average. In 29 random cases, two searches from different seeds, one twice as wide and neither with exchanges of atoms, gave main values within 0.05 eV in 25. For a vacancy and an interstitial in SiC they differed by 0.6 and 0.7 eV (19 and 66%). In 6 cases the energy at some charge differed by over 0.1 eV, so the other charges and the levels are less sure. On 67 bindings in 14 semiconductors, r²SCAN in VASP differed by 0.024 eV (2%) on average, and at most by 0.18 eV (43%), for Cu in InP. That leaves out five in which VASP ended in another spin state, and those in which it gave no value. In 58 tests of r²SCAN, PBEsol and RPBE on small cells, these settings gave forces within 0.5% of those at 600 eV with the default cores.", "charge": {"at_the_core": 1, "in_the_perfect_crystal": 1}, "binding_energy_eV": {"r²SCAN": 0.39, "HSE06": 0.38, "dielectric-dependent r²SCAN hybrid": 0.38}, "agreement": "All find attraction. They span 0.01 eV, or 3% of their mean size.", "by_charge": {"+3": {"r²SCAN at the core": "not calculated", "r²SCAN in the perfect crystal": "leaves holes in a band"}, "+1": {"r²SCAN at the core": "6 Si at 2.38–2.82 Å, 0.0 μB", "r²SCAN in the perfect crystal": "10 Si at 2.42–2.75 Å, 0.0 μB", "binding_eV": {"r²SCAN": 0.39, "HSE06": 0.38}}, "0": {"r²SCAN at the core": "7 Si at 2.41–3.01 Å, 1.0 μB, but not stable while the clean core is neutral, so the core itself may hold these carriers", "r²SCAN in the perfect crystal": "10 Si at 2.42–2.74 Å, 1.0 μB"}, "−1": {"r²SCAN at the core": "6 Si at 2.42–2.60 Å, 0.0 μB, but not stable while the clean core is neutral, so the core itself may hold these carriers", "r²SCAN in the perfect crystal": "10 Si at 2.41–2.75 Å, 0.0 μB"}, "−3": {"r²SCAN at the core": "leaves electrons in a band", "r²SCAN in the perfect crystal": "not calculated"}}, "charge_levels": {"about": "Transitions between the charges that count, in eV above the perfect crystal's valence edge, so with no shallow, hydrogen-like ones. HSE06 has only the charges that r²SCAN makes stable, or nearly so, in or near its gap, at the core or in the crystal. The core's are given only within the window in which the clean core stays neutral, as judged by the clean array's bands and by opening a bond to trap two carriers.", "r²SCAN": {"crystal's_gap": 0.77, "in_the_perfect_crystal": {"+1/0": 0.66}, "window": [0.07, 0.59], "at_the_core": "none found", "binding_eV_with_the_Fermi_level_at_the_window's_ends": [0.39, 0.39]}, "HSE06": {"crystal's_gap": 1.15, "in_the_perfect_crystal": {"+1/0": 1.05}, "window": [0.09, 0.97], "at_the_core": "none found", "binding_eV_with_the_Fermi_level_at_the_window's_ends": [0.38, 0.38]}}, "by_place": {"about": "r²SCAN's binding at each unlike place that it relaxed, with the charge +1 there and in the perfect crystal.", "columns": ["x from the core's middle (Å)", "y", "the clean site's volume (% over the crystal's)", "nearest atoms", "binding (eV)"], "rows": [[1.5, -0.1, 1.7, "6 Si at 2.38–2.82 Å", 0.39], [-0.2, 1.5, 3.7, "6 Si at 2.30–2.54 Å", 0.38], [-1.4, -0.3, 1.7, "7 Si at 2.37–2.92 Å", 0.35], [1.7, 1.3, 4.4, "7 Si at 2.37–2.89 Å", 0.32]]}, "structures_in_r²SCAN": {"about": "Of the main states. Atoms are given in Å from the guest, with z along the line, and at the core y normal to {111}. The crystal's nearest neighbours are 2.36 Å apart. An interstitial's clean site is the six nearest atoms of the clean cell. A Löwdin charge depends on its basis, and suits only a comparison of the two places.", "clean_core": {"period_ang": 7.7, "in_7.70_ang_of_line": {"rings_of_3_4_5_or_7_atoms": {"5": 4, "7": 8}, "atoms_without_their_four_usual_neighbours": {}}, "shortest_and_longest_bonds_ang": {"Si–Si": [2.31, 2.46]}, "least_and_greatest_bond_angle_deg": [94, 134]}, "at_the_core": {"ang_from_the_core's_middle": 1.5, "side": "level with its middle", "clean_site's_Voronoi_volume_percent_over_the_crystal's": 1.7, "electron's_potential_energy_at_the_clean_site_over_the_far_atoms'_eV": -0.09, "nearest_atoms": "6 Si at 2.38–2.82 Å", "host_atoms_that_moved_over_0.3_bonds": 0, "Lowdin_charge_e": 0.8, "moment_added_to_the_cell_muB": 0.0, "charge_correction_eV": 0.06, "atoms": ["Cu 0.00 0.00 0.00", "Si -2.11 -0.39 1.03", "Si 1.35 -0.39 -1.95", "Si 2.32 0.64 0.14", "Si -2.12 0.62 -1.26", "Si 1.45 -0.18 2.18", "Si -0.75 0.63 2.65", "Si -1.48 -2.63 0.47", "Si -0.86 -0.37 -2.96", "Si 1.79 -2.67 -1.64", "Si 2.03 3.00 0.28", "Si -1.57 2.93 -1.53", "Si -0.39 -3.44 -1.48", "Si 1.75 -2.54 2.23", "Si -1.34 2.94 2.33", "Si 0.77 3.67 -1.63", "Si -0.38 -3.43 2.35"]}, "in_the_perfect_crystal": {"nearest_atoms": "10 Si at 2.42–2.75 Å", "host_atoms_that_moved_over_0.3_bonds": 0, "Lowdin_charge_e": 0.88, "moment_added_to_the_cell_muB": 0.0, "charge_correction_eV": 0.06, "atoms": ["Cu 0.00 0.00 0.00", "Si -2.29 -0.81 0.00", "Si 1.15 -0.81 1.98", "Si 1.15 -0.81 -1.98", "Si 0.01 2.43 0.00", "Si -2.23 1.58 0.00", "Si -1.11 -1.58 -1.94", "Si -1.12 -1.58 1.94", "Si 1.13 1.58 -1.94", "Si 1.13 1.59 1.94", "Si 2.24 -1.58 0.00"]}}, "run_times": ["r²SCAN relaxation of the host alone in the dipole's cell, with a search for lower electronic states, in our DFT code (576 atoms): 339 s on 32 vCPUs (AMD EPYC).", "a search of a defect's sites and shapes, with the learned potential PET-MAD, 2 runs (576 atoms): 319 to 489 s each on 16 vCPUs (Intel Xeon).", "r²SCAN relaxation of the defect in the dipole's cell, with a search for lower electronic states, in our DFT code, 18 runs (577 atoms): 482 to 1,458 s each on 32 vCPUs (AMD EPYC).", "relaxations with a learned potential, and not DFT, 16 runs (577 atoms): 5 to 23 s each on one shared H100.", "r²SCAN relaxation of the defect in the dipole's cell, with a search for lower electronic states, in our DFT code, 4 runs (577 atoms): 36 to 51 s each on one H100.", "HSE06 single point of the defect in the dipole's cell, with a search for lower electronic states, in our DFT code (577 atoms): 52 s on one H200.", "HSE06 single point of the host alone in the dipole's cell, with a search for lower electronic states, in our DFT code (576 atoms): 44 s on one H200.", "HSE06 single point of the defect in the dipole's cell, with a search for lower electronic states, in our DFT code, 2 runs (577 atoms): 70 to 644 s each on one H100.", "r²SCAN relaxation of carriers that the clean core traps, in the dipole's cell, with a search for lower electronic states, in our DFT code, 2 runs (576 atoms): 328 to 339 s each on 32 vCPUs (AMD EPYC).", "dielectric-dependent r²SCAN hybrid single point of the defect in the dipole's cell, with a search for lower electronic states, in our DFT code (577 atoms): 63 s on one H200.", "dielectric-dependent r²SCAN hybrid single point of the host alone in the dipole's cell, with a search for lower electronic states, in our DFT code (576 atoms): 54 s on one H200.", "r²SCAN relaxation of the host alone in the perfect supercell, with a search for lower electronic states, in our DFT code (576 atoms): 321 s on 32 vCPUs (AMD EPYC).", "r²SCAN relaxation of the defect in the perfect supercell, with a search for lower electronic states, in our DFT code, 7 runs (577 atoms): 444 to 915 s each on 32 vCPUs (AMD EPYC).", "r²SCAN relaxation of the defect in the perfect supercell, with a search for lower electronic states, in our DFT code (577 atoms): 34 s on one H100.", "HSE06 single point of the defect in the perfect supercell, with a search for lower electronic states, in our DFT code, 2 runs (577 atoms): 55 to 62 s each on one H200.", "HSE06 single point of the host alone in the perfect supercell, with a search for lower electronic states, in our DFT code (576 atoms): 47 s on one H100.", "HSE06 single point of the defect in the perfect supercell, with a search for lower electronic states, in our DFT code (577 atoms): 107 s on one H100.", "dielectric-dependent r²SCAN hybrid single point of the defect in the perfect supercell, with a search for lower electronic states, in our DFT code (577 atoms): 69 s on one H200.", "dielectric-dependent r²SCAN hybrid single point of the host alone in the perfect supercell, with a search for lower electronic states, in our DFT code (576 atoms): 56 s on one H200."]}